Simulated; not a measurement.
{"material": "amorphous Ba₀.₆Si₀.₄O₁.₄ on Ge₇Sn", "family": "amorphous insulators on silicon, germanium and other cubic channels", "design": {"channel": "Ge7Sn", "host": "Ba", "guest": "Si", "share": 0.4, "nitrogen": 0}, "what": "one periodic stack of amorphous Ba₀.₆Si₀.₄O₁.₄ and Ge₇Sn(001), with two interfaces", "formula": "Ba33Sn12Ge76O93Si22", "method": "A stack is periodic, with two abrupt interfaces on Ge₇Sn(001), and has no native oxide, interlayer, hydrogen or fixed charge. The insulator has just enough extra anions to take the electrons of the faces' cut bonds. The channel is an unstrained, ordered cell of eight atoms, and not a random alloy. The insulator was melted and quenched between the faces by the learned potential PET-MAD, with every mass set to 25 u, under restraints that keep the channel whole, its back bonds free of anions, the anions apart and the film unpolarised. Then r²SCAN relaxed it for up to about eight steps at one k-point, with the channel's inner planes held, and lined up the two sides by the potentials at their atoms. The insulator's edges are medians over 6 cells of the glass alone, which PET-MAD quenched and r²SCAN relaxed. They are from PBE0 with 1/ε∞ of exact exchange, in one snapshot of PET-MAD's zero-point and 300 K vibrations. The channel's edges are HSE06's at r²SCAN's lattice, with the valence edge raised as spin–orbit coupling raises r²SCAN's. The code is our DFT code, but for the channel's lattice and spin–orbit shift and the glass's ε∞, which are VASP's.", "check_against_measurements": {"summary": "This method failed its check, against internal photoemission from one group on 12 channels and photoemission from seven groups on silicon. Between channels, a change in the insulator's conduction edge over the channel's valence edge was 0.68 eV off (root mean square), where 0.5 was allowed and predicting no change gives 0.70. A change of insulator was 0.69 eV off for electrons, against 0.64, and 0.87 for holes, against 0.92. Without silica, both were about twice as far off as predicting no change. Against internal photoemission, the conduction edges of insulators other than silica lay 0.5 eV too low on silicon, on average, and 0.5 eV too high on germanium. Barriers for holes were 0.7 eV too high on average, and Al₂O₃'s and HfO₂'s on silicon 0.9 to 2.3 eV too high. Nine of the alloy channels weren't compared, SiGe among them. The channel's gap, which the barrier for electrons subtracts, is unchecked, as are the density, the permittivity and the bonds.", "properties": {}}, "caveats": ["The potential feels no long-range field, and it sets where the ions near the interface end up, and so the interface's dipole. Melting eight pairs again in r²SCAN moved their mean barriers by up to 0.7 eV, and the standard errors leave that out.", "A stack has a gap if r²SCAN gives it over 0.3 eV at its one k-point. The others are averaged in, and the mean is unsound if they are the majority.", "By our own rule, a cell is partly crystallised if its cations' strongest Bragg peak is over half a perfect crystal's. Glassy ones have 0.15 to 0.4 of it, and some lie between.", "The hybrid's gaps of these glasses can miss those of real films by about 2 eV either way. Silica's is 9.9 eV against a measured 8.9 (Afanas'ev and Stesmans, 2000)."], "caution": "Some of these results are doubtful; see the notes after them.", "this_stack": {"electron_barrier_ev": 3.416, "hole_barrier_ev": 2.845, "r2scan_gap_at_one_k_point_ev": 0.759}, "mean_of_all_stacks": {"electron_barrier_ev": 3.412, "hole_barrier_ev": 2.848, "percent_with_a_gap": 70.0}, "partly_crystallised": false, "strongest_bragg_peak_of_the_cations": 0.152, "mean_atom_of_the_channel_faces": {"bonds_to_insulator_anions": 1.938, "bonds_to_insulator_cations": 0.0, "bonds_along_the_face": 0.125, "share_with_under_four_bonds": 0.0}, "largest_force_left_ev_angstrom": 0.294, "quench_ps": 13.8, "structure_from_learned_potential": {"lattice_angstrom": [[11.592, 0.0, 0.0], [0.0, 11.592, 0.0], [0.0, 0.0, 37.207]], "sites_fractional": [["Ge", 0.0255, 0.9996, 0.3928], ["Ge", 0.2326, 0.2319, 0.3917], ["Ge", 0.9786, 0.4513, 0.3939], ["Ge", 0.2809, 0.7794, 0.3957], ["Ge", 0.5037, 0.9756, 0.3922], ["Ge", 0.7951, 0.3032, 0.3935], ["Ge", 0.5357, 0.5187, 0.3994], ["Ge", 0.7863, 0.7927, 0.3856], ["Ge", 0.1222, 0.3663, 0.3516], ["Sn", 0.3889, 0.1269, 0.353], ["Ge", 0.1408, 0.877, 0.3522], ["Sn", 0.3818, 0.6197, 0.3561], ["Ge", 0.6419, 0.3906, 0.3541], ["Sn", 0.8743, 0.1228, 0.3557], ["Ge", 0.6251, 0.8688, 0.3491], ["Sn", 0.8933, 0.6216, 0.3543], ["Ge", 0.0009, 0.2495, 0.3114], ["Ge", 0.254, 0.0025, 0.312], ["Ge", 0.0134, 0.7573, 0.3128], ["Ge", 0.2462, 0.4959, 0.3141], ["Ge", 0.5144, 0.2632, 0.3139], ["Ge", 0.7446, 0.9994, 0.3121], ["Ge", 0.5003, 0.7479, 0.3118], ["Ge", 0.7544, 0.5062, 0.3118], ["Ge", 0.125, 0.125, 0.2739], ["Ge", 0.375, 0.375, 0.2739], ["Ge", 0.125, 0.625, 0.2739], ["Ge", 0.375, 0.875, 0.2739], ["Ge", 0.625, 0.125, 0.2739], ["Ge", 0.875, 0.375, 0.2739], ["Ge", 0.625, 0.625, 0.2739], ["Ge", 0.875, 0.875, 0.2739], ["Ge", 0.0041, 0.9959, 0.2362], ["Ge", 0.2459, 0.2541, 0.2362], ["Ge", 0.0041, 0.4959, 0.2362], ["Ge", 0.2459, 0.7541, 0.2362], ["Ge", 0.5041, 0.9959, 0.2362], ["Ge", 0.7459, 0.2541, 0.2362], ["Ge", 0.5041, 0.4959, 0.2362], ["Ge", 0.7459, 0.7541, 0.2362], ["Ge", 0.125, 0.375, 0.196], ["Sn", 0.375, 0.125, 0.196], ["Ge", 0.125, 0.875, 0.196], ["Sn", 0.375, 0.625, 0.196], ["Ge", 0.625, 0.375, 0.196], ["Sn", 0.875, 0.125, 0.196], ["Ge", 0.625, 0.875, 0.196], ["Sn", 0.875, 0.625, 0.196], ["Ge", 0.0041, 0.2541, 0.1558], ["Ge", 0.2459, 0.9959, 0.1558], ["Ge", 0.0041, 0.7541, 0.1558], ["Ge", 0.2459, 0.4959, 0.1558], ["Ge", 0.5041, 0.2541, 0.1558], ["Ge", 0.7459, 0.9959, 0.1558], ["Ge", 0.5041, 0.7541, 0.1558], ["Ge", 0.7459, 0.4959, 0.1558], ["Ge", 0.125, 0.125, 0.1181], ["Ge", 0.375, 0.375, 0.1181], ["Ge", 0.125, 0.625, 0.1181], ["Ge", 0.375, 0.875, 0.1181], ["Ge", 0.625, 0.125, 0.1181], ["Ge", 0.875, 0.375, 0.1181], ["Ge", 0.625, 0.625, 0.1181], ["Ge", 0.875, 0.875, 0.1181], ["Ge", 0.0061, 0.9889, 0.0789], ["Ge", 0.248, 0.2538, 0.0808], ["Ge", 0.0015, 0.4952, 0.0789], ["Ge", 0.2531, 0.7502, 0.0788], ["Ge", 0.5021, 0.9971, 0.079], ["Ge", 0.7513, 0.2545, 0.08], ["Ge", 0.5053, 0.4972, 0.0782], ["Ge", 0.7484, 0.7565, 0.0782], ["Ge", 0.1224, 0.3654, 0.0408], ["Sn", 0.376, 0.1319, 0.0384], ["Ge", 0.137, 0.8728, 0.0383], ["Sn", 0.382, 0.6267, 0.0347], ["Ge", 0.6417, 0.3845, 0.0397], ["Sn", 0.879, 0.1241, 0.0393], ["Ge", 0.6258, 0.8809, 0.0383], ["Sn", 0.8789, 0.6269, 0.0363], ["Ge", 0.0273, 0.2265, 0.9974], ["Ge", 0.2303, 0.0195, 0.9978], ["Ge", 0.0496, 0.7188, 0.9983], ["Ge", 0.2322, 0.4933, 0.0006], ["Ge", 0.532, 0.2517, 0.0026], ["Ge", 0.7248, 0.0281, 0.9979], ["Ge", 0.5292, 0.7469, 0.9946], ["Ge", 0.7357, 0.5178, 0.9923], ["O", 0.9047, 0.3363, 0.5471], ["Ba", 0.9422, 0.1376, 0.6974], ["Ba", 0.0865, 0.004, 0.7727], ["O", 0.9191, 0.6011, 0.7133], ["Ba", 0.0063, 0.0039, 0.5977], ["O", 0.7627, 0.5866, 0.476], ["O", 0.3651, 0.2374, 0.9224], ["O", 0.9515, 0.3693, 0.718], ["Si", 0.6148, 0.21, 0.8432], ["O", 0.4152, 0.9709, 0.5471], ["O", 0.4379, 0.6755, 0.7418], ["O", 0.1551, 0.1455, 0.7173], ["O", 0.7774, 0.4643, 0.7517], ["O", 0.6408, 0.8545, 0.8818], ["Ba", 0.6296, 0.5927, 0.7804], ["Si", 0.9709, 0.7727, 0.5548], ["O", 0.1196, 0.1136, 0.9807], ["O", 0.2778, 0.1605, 0.5429], ["Si", 0.2938, 0.1295, 0.7209], ["Si", 0.3832, 0.6017, 0.5442], ["O", 0.618, 0.7622, 0.4799], ["O", 0.0299, 0.8695, 0.5284], ["Ba", 0.7911, 0.0254, 0.4551], ["O", 0.0837, 0.0848, 0.8687], ["O", 0.046, 0.7224, 0.7622], ["O", 0.0221, 0.2107, 0.6281], ["O", 0.0099, 0.7744, 0.9555], ["Si", 0.3468, 0.6121, 0.7667], ["Ba", 0.7512, 0.7547, 0.9315], ["O", 0.1097, 0.4204, 0.6394], ["Ba", 0.8835, 0.4062, 0.4815], ["O", 0.6481, 0.9128, 0.6384], ["O", 0.4816, 0.2565, 0.8607], ["O", 0.1222, 0.5878, 0.9822], ["O", 0.6679, 0.6388, 0.8568], ["O", 0.4142, 0.4591, 0.9086], ["Si", 0.3826, 0.3682, 0.9392], ["Ba", 0.1433, 0.1103, 0.4734], ["Si", 0.693, 0.6823, 0.454], ["Ba", 0.2847, 0.8265, 0.582], ["O", 0.9585, 0.6513, 0.532], ["O", 0.8612, 0.9822, 0.6517], ["Ba", 0.4326, 0.363, 0.5865], ["O", 0.2288, 0.7335, 0.4369], ["Si", 0.1166, 0.2139, 0.8509], ["Ba", 0.0145, 0.4616, 0.9227], ["O", 0.4411, 0.1485, 0.6229], ["Ba", 0.2726, 0.4816, 0.4682], ["O", 0.4418, 0.4847, 0.5283], ["O", 0.9027, 0.1747, 0.4946], ["O", 0.4925, 0.3492, 0.9668], ["O", 0.3225, 0.571, 0.5831], ["O", 0.4006, 0.5112, 0.7915], ["Ba", 0.8957, 0.1261, 0.91], ["O", 0.5033, 0.1786, 0.5308], ["Ba", 0.5403, 0.8119, 0.6901], ["Si", 0.0816, 0.945, 0.8575], ["O", 0.938, 0.6807, 0.8963], ["O", 0.4742, 0.4424, 0.4338], ["O", 0.0587, 0.7553, 0.59], ["O", 0.0559, 0.1626, 0.5458], ["O", 0.9713, 0.9196, 0.8324], ["O", 0.2642, 0.4081, 0.9609], ["Ba", 0.619, 0.0375, 0.5799], ["Ba", 0.3746, 0.2686, 0.7928], ["O", 0.5188, 0.8124, 0.9531], ["O", 0.453, 0.7385, 0.8587], ["Si", 0.3194, 0.1087, 0.6405], ["Ba", 0.8271, 0.3192, 0.6132], ["O", 0.2991, 0.9574, 0.9627], ["O", 0.5777, 0.1222, 0.8113], ["O", 0.5812, 0.0325, 0.4278], ["O", 0.0359, 0.4925, 0.4356], ["Si", 0.8553, 0.4712, 0.716], ["O", 0.6844, 0.0102, 0.7018], ["O", 0.3627, 0.0653, 0.4849], ["O", 0.1352, 0.1164, 0.4026], ["O", 0.705, 0.1416, 0.6427], ["O", 0.3952, 0.878, 0.4103], ["O", 0.2017, 0.9098, 0.8397], ["O", 0.6723, 0.3308, 0.8298], ["Si", 0.169, 0.2481, 0.5449], ["Si", 0.5927, 0.7606, 0.8528], ["Ba", 0.632, 0.4439, 0.8915], ["O", 0.0267, 0.3003, 0.8703], ["Si", 0.3936, 0.0924, 0.5267], ["O", 0.5873, 0.4216, 0.6422], ["O", 0.3551, 0.2575, 0.7248], ["Ba", 0.8953, 0.3063, 0.7928], ["O", 0.8947, 0.1132, 0.7639], ["Si", 0.1418, 0.6399, 0.7808], ["O", 0.7677, 0.9777, 0.9555], ["Si", 0.7255, 0.0106, 0.6593], ["O", 0.6263, 0.6309, 0.4172], ["O", 0.1154, 0.2099, 0.8079], ["O", 0.0897, 0.5748, 0.8145], ["O", 0.7794, 0.453, 0.6784], ["O", 0.2728, 0.2757, 0.4344], ["Ba", 0.1675, 0.3897, 0.7055], ["O", 0.6344, 0.6345, 0.983], ["O", 0.6094, 0.8072, 0.8114], ["O", 0.624, 0.1432, 0.9819], ["O", 0.3512, 0.0731, 0.6835], ["O", 0.7557, 0.5484, 0.6137], ["Ba", 0.8951, 0.7103, 0.8283], ["O", 0.8174, 0.7411, 0.7626], ["Ba", 0.8599, 0.7516, 0.6445], ["O", 0.3847, 0.0571, 0.8771], ["O", 0.0625, 0.8816, 0.8972], ["O", 0.8355, 0.125, 0.564], ["Ba", 0.0237, 0.7435, 0.4695], ["O", 0.3251, 0.0541, 0.7566], ["Si", 0.9258, 0.7272, 0.7354], ["O", 0.2783, 0.6497, 0.5177], ["O", 0.9448, 0.8298, 0.7081], ["O", 0.8459, 0.8106, 0.5717], ["Ba", 0.4042, 0.9254, 0.8112], ["O", 0.8606, 0.9263, 0.3841], ["O", 0.1617, 0.338, 0.5127], ["Ba", 0.5484, 0.2366, 0.6811], ["O", 0.1639, 0.677, 0.9065], ["O", 0.2463, 0.2349, 0.6454], ["Ba", 0.4137, 0.8289, 0.4864], ["O", 0.6479, 0.6415, 0.6702], ["O", 0.0103, 0.962, 0.4384], ["Ba", 0.6967, 0.6551, 0.5457], ["Ba", 0.1061, 0.5347, 0.5725], ["O", 0.255, 0.2466, 0.8607], ["O", 0.9693, 0.2793, 0.9576], ["O", 0.6871, 0.1624, 0.8779], ["Ba", 0.5637, 0.0238, 0.9207], ["O", 0.2444, 0.0107, 0.6214], ["O", 0.7874, 0.7742, 0.4339], ["Si", 0.1331, 0.2922, 0.6253], ["Si", 0.0471, 0.7486, 0.9129], ["Ba", 0.299, 0.5729, 0.8574], ["O", 0.1813, 0.3129, 0.5835], ["Si", 0.9156, 0.1994, 0.5373], ["Ba", 0.7337, 0.9784, 0.7726], ["O", 0.2673, 0.7062, 0.7918], ["O", 0.2177, 0.5628, 0.75], ["Si", 0.3698, 0.193, 0.8807], ["O", 0.78, 0.491, 0.948], ["Si", 0.6831, 0.5218, 0.6506], ["Ba", 0.3203, 0.8471, 0.9081], ["O", 0.4728, 0.7096, 0.5494], ["O", 0.7424, 0.2683, 0.4362], ["Ba", 0.5062, 0.233, 0.4588]]}, "structure_after_r2scan": {"lattice_angstrom": [[11.592, 0.0, 0.0], [0.0, 11.592, 0.0], [0.0, 0.0, 37.207]], "sites_fractional": [["Ge", 0.037, 0.9627, 0.3965], ["Ge", 0.1992, 0.2195, 0.3895], ["Ge", 0.9699, 0.4548, 0.3952], ["Ge", 0.2839, 0.7651, 0.3943], ["Ge", 0.4925, 0.976, 0.3924], ["Ge", 0.7887, 0.3091, 0.396], ["Ge", 0.5326, 0.5114, 0.3982], ["Ge", 0.7901, 0.8111, 0.3845], ["Ge", 0.1101, 0.3687, 0.3514], ["Sn", 0.3737, 0.1261, 0.3545], ["Ge", 0.1467, 0.8634, 0.3503], ["Sn", 0.3869, 0.6133, 0.3542], ["Ge", 0.6393, 0.3852, 0.353], ["Sn", 0.8524, 0.1355, 0.3536], ["Ge", 0.6221, 0.877, 0.3494], ["Sn", 0.8867, 0.6275, 0.3561], ["Ge", 0.9972, 0.2467, 0.311], ["Ge", 0.2513, 0.9998, 0.3112], ["Ge", 0.0093, 0.7522, 0.3121], ["Ge", 0.2435, 0.4933, 0.3135], ["Ge", 0.5083, 0.2582, 0.3141], ["Ge", 0.7414, 0.9982, 0.3104], ["Ge", 0.5029, 0.7491, 0.3114], ["Ge", 0.7526, 0.5061, 0.312], ["Ge", 0.125, 0.125, 0.2739], ["Ge", 0.375, 0.375, 0.2739], ["Ge", 0.125, 0.625, 0.2739], ["Ge", 0.375, 0.875, 0.2739], ["Ge", 0.625, 0.125, 0.2739], ["Ge", 0.875, 0.375, 0.2739], ["Ge", 0.625, 0.625, 0.2739], ["Ge", 0.875, 0.875, 0.2739], ["Ge", 0.0041, 0.9959, 0.2362], ["Ge", 0.2459, 0.2541, 0.2362], ["Ge", 0.0041, 0.4959, 0.2362], ["Ge", 0.2459, 0.7541, 0.2362], ["Ge", 0.5041, 0.9959, 0.2362], ["Ge", 0.7459, 0.2541, 0.2362], ["Ge", 0.5041, 0.4959, 0.2362], ["Ge", 0.7459, 0.7541, 0.2362], ["Ge", 0.125, 0.375, 0.196], ["Sn", 0.375, 0.125, 0.196], ["Ge", 0.125, 0.875, 0.196], ["Sn", 0.375, 0.625, 0.196], ["Ge", 0.625, 0.375, 0.196], ["Sn", 0.875, 0.125, 0.196], ["Ge", 0.625, 0.875, 0.196], ["Sn", 0.875, 0.625, 0.196], ["Ge", 0.0041, 0.2541, 0.1558], ["Ge", 0.2459, 0.9959, 0.1558], ["Ge", 0.0041, 0.7541, 0.1558], ["Ge", 0.2459, 0.4959, 0.1558], ["Ge", 0.5041, 0.2541, 0.1558], ["Ge", 0.7459, 0.9959, 0.1558], ["Ge", 0.5041, 0.7541, 0.1558], ["Ge", 0.7459, 0.4959, 0.1558], ["Ge", 0.125, 0.125, 0.1181], ["Ge", 0.375, 0.375, 0.1181], ["Ge", 0.125, 0.625, 0.1181], ["Ge", 0.375, 0.875, 0.1181], ["Ge", 0.625, 0.125, 0.1181], ["Ge", 0.875, 0.375, 0.1181], ["Ge", 0.625, 0.625, 0.1181], ["Ge", 0.875, 0.875, 0.1181], ["Ge", 0.998, 0.993, 0.0808], ["Ge", 0.2505, 0.2528, 0.0817], ["Ge", 0.0003, 0.4959, 0.0803], ["Ge", 0.2506, 0.7516, 0.0801], ["Ge", 0.5003, 0.9992, 0.0794], ["Ge", 0.7454, 0.258, 0.0805], ["Ge", 0.5021, 0.4994, 0.0782], ["Ge", 0.7482, 0.7563, 0.0793], ["Ge", 0.1254, 0.3691, 0.044], ["Sn", 0.3698, 0.1276, 0.0375], ["Ge", 0.1249, 0.8727, 0.0433], ["Sn", 0.381, 0.6344, 0.0346], ["Ge", 0.6304, 0.3808, 0.039], ["Sn", 0.8715, 0.1269, 0.0405], ["Ge", 0.6267, 0.8833, 0.0402], ["Sn", 0.872, 0.621, 0.0375], ["Ge", 0.0255, 0.2332, 0.0032], ["Ge", 0.2123, 0.0128, 0.0031], ["Ge", 0.0388, 0.7227, 0.0026], ["Ge", 0.2274, 0.5012, 0.0042], ["Ge", 0.5222, 0.2468, 0.0005], ["Ge", 0.7202, 0.0292, 0.9982], ["Ge", 0.5335, 0.753, 0.9968], ["Ge", 0.729, 0.5139, 0.9938], ["O", 0.8767, 0.3281, 0.5481], ["Ba", 0.9276, 0.1062, 0.6948], ["Ba", 0.0795, 0.0159, 0.7779], ["O", 0.8921, 0.5625, 0.7134], ["Ba", 0.9641, 0.9867, 0.5944], ["O", 0.7682, 0.5997, 0.4709], ["O", 0.3198, 0.2548, 0.9198], ["O", 0.9108, 0.3325, 0.7139], ["Si", 0.5977, 0.2203, 0.8428], ["O", 0.3882, 0.9638, 0.5446], ["O", 0.4263, 0.654, 0.7379], ["O", 0.1372, 0.1404, 0.72], ["O", 0.7344, 0.4251, 0.7469], ["O", 0.6698, 0.8438, 0.8793], ["Ba", 0.6164, 0.5675, 0.7837], ["Si", 0.9467, 0.7497, 0.5569], ["O", 0.1068, 0.1124, 0.9848], ["O", 0.2386, 0.1384, 0.5401], ["Si", 0.2768, 0.1289, 0.7234], ["Si", 0.3468, 0.595, 0.5408], ["O", 0.5983, 0.7492, 0.4778], ["O", 0.0214, 0.8462, 0.5341], ["Ba", 0.7755, 0.0345, 0.4526], ["O", 0.0875, 0.066, 0.8648], ["O", 0.0325, 0.6894, 0.7552], ["O", 0.9944, 0.1862, 0.6271], ["O", 0.0005, 0.7787, 0.9597], ["Si", 0.3358, 0.6035, 0.7655], ["Ba", 0.756, 0.7506, 0.9349], ["O", 0.0747, 0.3969, 0.6402], ["Ba", 0.8737, 0.414, 0.4842], ["O", 0.6151, 0.8985, 0.6347], ["O", 0.4757, 0.2557, 0.868], ["O", 0.114, 0.5936, 0.9876], ["O", 0.6604, 0.6281, 0.8557], ["O", 0.4004, 0.4708, 0.9101], ["Si", 0.3645, 0.3747, 0.9387], ["Ba", 0.119, 0.1122, 0.4727], ["Si", 0.6842, 0.6872, 0.4504], ["Ba", 0.2434, 0.8205, 0.5781], ["O", 0.9363, 0.6303, 0.5333], ["O", 0.8302, 0.9585, 0.6504], ["Ba", 0.4018, 0.355, 0.5837], ["O", 0.2304, 0.7156, 0.4347], ["Si", 0.1111, 0.2032, 0.852], ["Ba", 0.0245, 0.4581, 0.9259], ["O", 0.4132, 0.1439, 0.624], ["Ba", 0.2565, 0.4724, 0.4661], ["O", 0.4015, 0.4773, 0.5237], ["O", 0.8796, 0.1738, 0.4935], ["O", 0.4794, 0.3363, 0.9629], ["O", 0.2889, 0.5632, 0.58], ["O", 0.3899, 0.518, 0.7955], ["Ba", 0.9431, 0.1113, 0.9208], ["O", 0.4645, 0.1789, 0.5304], ["Ba", 0.4985, 0.791, 0.6839], ["Si", 0.0909, 0.9224, 0.8598], ["O", 0.9419, 0.6707, 0.9014], ["O", 0.4627, 0.4377, 0.4318], ["O", 0.0204, 0.7288, 0.5944], ["O", 0.023, 0.1521, 0.5461], ["O", 0.9943, 0.888, 0.8309], ["O", 0.2558, 0.4177, 0.9642], ["Ba", 0.5775, 0.038, 0.5812], ["Ba", 0.3809, 0.2824, 0.7923], ["O", 0.5283, 0.822, 0.9556], ["O", 0.4609, 0.7532, 0.8627], ["Si", 0.2962, 0.0959, 0.6429], ["Ba", 0.8002, 0.3013, 0.6139], ["O", 0.2655, 0.9307, 0.9696], ["O", 0.55, 0.1249, 0.8148], ["O", 0.5661, 0.0336, 0.4289], ["O", 0.0293, 0.4881, 0.4372], ["Si", 0.8181, 0.4381, 0.7127], ["O", 0.6527, 0.979, 0.6997], ["O", 0.3376, 0.061, 0.4821], ["O", 0.0745, 0.1163, 0.3981], ["O", 0.6784, 0.1239, 0.6436], ["O", 0.3876, 0.8731, 0.4093], ["O", 0.218, 0.8781, 0.851], ["O", 0.628, 0.3436, 0.8241], ["Si", 0.1382, 0.2344, 0.5454], ["Si", 0.5985, 0.7571, 0.8524], ["Ba", 0.6181, 0.4429, 0.894], ["O", 0.0474, 0.2801, 0.882], ["Si", 0.3624, 0.0847, 0.5245], ["O", 0.5549, 0.406, 0.6371], ["O", 0.3348, 0.2584, 0.7253], ["Ba", 0.8488, 0.2714, 0.7884], ["O", 0.8775, 0.0807, 0.7612], ["Si", 0.1314, 0.6292, 0.779], ["O", 0.7737, 0.9799, 0.957], ["Si", 0.6944, 0.9893, 0.6577], ["O", 0.6237, 0.6269, 0.4141], ["O", 0.0718, 0.2183, 0.8111], ["O", 0.0869, 0.5807, 0.8165], ["O", 0.7445, 0.4343, 0.6746], ["O", 0.2385, 0.2594, 0.4328], ["Ba", 0.1319, 0.3754, 0.7073], ["O", 0.6343, 0.6365, 0.986], ["O", 0.6047, 0.8018, 0.8105], ["O", 0.6156, 0.1376, 0.981], ["O", 0.3319, 0.0677, 0.6862], ["O", 0.7288, 0.5287, 0.6097], ["Ba", 0.89, 0.6978, 0.8331], ["O", 0.8074, 0.6892, 0.7683], ["Ba", 0.8246, 0.7301, 0.6432], ["O", 0.3865, 0.0551, 0.8869], ["O", 0.0476, 0.8806, 0.9007], ["O", 0.8015, 0.1153, 0.5613], ["Ba", 0.0347, 0.7226, 0.4745], ["O", 0.3104, 0.0597, 0.7601], ["Si", 0.9006, 0.6867, 0.736], ["O", 0.2422, 0.6461, 0.5143], ["O", 0.889, 0.7958, 0.7105], ["O", 0.8189, 0.7961, 0.569], ["Ba", 0.4065, 0.9349, 0.8147], ["O", 0.8788, 0.95, 0.3856], ["O", 0.1331, 0.3297, 0.5147], ["Ba", 0.5262, 0.2306, 0.6808], ["O", 0.1658, 0.6836, 0.9135], ["O", 0.2138, 0.2152, 0.648], ["Ba", 0.3947, 0.8211, 0.4845], ["O", 0.6161, 0.6254, 0.6645], ["O", 0.0274, 0.9291, 0.4417], ["Ba", 0.6688, 0.6508, 0.5426], ["Ba", 0.0737, 0.513, 0.5759], ["O", 0.2563, 0.2158, 0.8529], ["O", 0.9683, 0.2886, 0.9639], ["O", 0.6943, 0.1853, 0.8723], ["Ba", 0.5976, 0.0271, 0.9115], ["O", 0.2302, 0.9902, 0.6246], ["O", 0.7647, 0.7956, 0.4318], ["Si", 0.1042, 0.2698, 0.6261], ["Si", 0.0451, 0.7483, 0.918], ["Ba", 0.2891, 0.6071, 0.8571], ["O", 0.1583, 0.2915, 0.5849], ["Si", 0.8854, 0.1931, 0.5366], ["Ba", 0.7345, 0.9217, 0.7621], ["O", 0.2534, 0.7063, 0.7859], ["O", 0.2095, 0.5398, 0.752], ["Si", 0.359, 0.1891, 0.8829], ["O", 0.771, 0.4903, 0.9495], ["Si", 0.651, 0.5053, 0.6456], ["Ba", 0.333, 0.8467, 0.9154], ["O", 0.4398, 0.6998, 0.5458], ["O", 0.7285, 0.2714, 0.4371], ["Ba", 0.4817, 0.2275, 0.458]]}, "definitions": "The barrier for holes is the channel's valence edge less the insulator's, and that for electrons is the insulator's conduction edge less the channel's. By our own rule, the glass's valence edge passes over one filled level for every 20 anions, which in oxides usually puts it 0.2 to 0.7 eV under the highest, and with nitrogen can put it further. Its conduction edge passes over up to as many empty levels that are spread over fewer than ten atoms.", "notes_on_the_results": {"caveats": ["The channel has next to no gap in this calculation, and any that the real one has would lower the barrier for electrons."]}, "run_times": ["r²SCAN and HSE06 on the channel's crystal in our DFT code (8 atoms): 55 s on 16 vCPUs (Intel Xeon).", "melt, quench and vibrations of the glass with PET-MAD, 6 runs (101 atoms): 2,441 to 2,555 s each on 4 vCPUs (AMD EPYC).", "r²SCAN relaxation of the glass in our DFT code, 6 runs (101 atoms): 226 to 687 s each on 16 vCPUs (AMD EPYC, Intel Xeon).", "levels of the glass in our DFT code, once with HSE06 and twice with dielectric-dependent PBE0, 6 runs (101 atoms): 217 to 261 s each on 16 vCPUs (AMD EPYC).", "melt and quench of the insulator on the channel with PET-MAD, 10 runs (236 atoms): 516 to 1,487 s each on 16 vCPUs (AMD EPYC, Intel Xeon).", "r²SCAN relaxation of the stack in our DFT code, 10 runs (236 atoms): 444 to 977 s each on 16 vCPUs (AMD EPYC, Intel Xeon)."]}